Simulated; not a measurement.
{"molecule": "Ta(OH)3", "what": "How trihydroxotantalum ionises, takes up an electron and breaks into ions, in the gas", "formula": "H3O3Ta", "ligands": {"OH": "hydroxo"}, "about": "Each species is calculated as one molecule in vacuum, in its lowest form found. Molecules are chosen to fill series, and some have never been made.", "series": ["The ions of M(OH)3, in the gas", "The ions of TaX3, in the gas", "The ions of TaF₃₋ₙ(OH)ₙ, in the gas", "The ions of TaCl₃₋ₙ(OH)ₙ, in the gas", "The ions of Ta(OH)ₙ, in the gas", "Ions by the loss of OH from M(OH)3, in the gas", "Ions by the loss of X from TaX3, in the gas", "Ions by the loss of OH from Ta(OH)ₙ, in the gas"], "method": {"program": "PySCF 2.15.1, with density fitting. Our own code converges most of its orbitals, by direct minimisation, moves the atoms, and does some of its sums in a faster order.", "structures": "Relaxed in ωB97X-D3(BJ) and def2-TZVP (def2-SVP on C and H past 12 atoms), with core potentials beyond Kr, and with diffuse s and p functions for an anion. Differences of its forces gave the harmonic vibrations. Hirshfeld's charges and spins rest on spherical, spin-restricted Hartree–Fock atoms in their ground configurations, with fractional fillings.", "search": "A neutral's shapes, conformers and spins were searched with the learned potential OrbMol-v2, and then with DFT. Each ion was relaxed in its likely spins, first in def2-SVP, from the neutral's structure, from forms that the potential proposed and, with up to 8 atoms, from stretched and bent ones. It's the lowest form that any start reached, even if its bonds changed. Other isomers weren't searched for, and may lie lower.", "energies": "Differences of single points on those structures, with all electrons and scalar relativity (X2C), in x2c-TZVPPall with diffuse s, p and d functions (on H, x2c-TZVPall with a diffuse s). Each electronic state is the lowest found in ωB97X-D3(BJ), and the other methods start from it. Open shells are unrestricted, and so is a singlet where that was found to lower it. The main method is ωB97M-V, whose VV10 term is added after convergence, and B2GP-PLYP is a double hybrid. Each species has the spin that is lowest in ωB97M-V, unless all three other functionals put another lower. PBE0, and r²SCAN more so, tend to spread a hole or an extra electron too widely, which makes such ions too stable. An anion counts only if it holds its electron, in ωB97M-V and at its own structure, since the energy of one that doesn't depends on the basis.", "CCSD(T)": "On BHandHLYP's determinant of the same state, in x2c-QZVPPall with diffuse s to f functions (on H, x2c-TZVPPall with diffuse s and p). The empty orbitals are cut to the natural ones with fillings over about 10⁻⁴, and MP2 adds the rest. The valence is correlated, with the outer core of groups 1 to 12 and the filled d shell of groups 13 and 14. It isn't extrapolated to a complete basis.", "shared_terms": "Every method's value includes the same spin–orbit shift, from two-component X2C with Boettger's screening, in a split-valence basis, with 30% exact and 70% non-collinear Slater exchange, whose spin part is scaled where a transition metal's spin would otherwise change. In tests that scaling itself lowered a state by up to 0.14 eV (2% of an ionisation energy), and which states had it isn't recorded. The shift can also miss much of a degenerate level's lowering, which matters most in small radicals of heavy metals. Adiabatic values and thresholds are for 0 K, with the same unscaled zero-point energies. Vertical ones have none. An affinity is positive where the anion lies below the neutral.", "neutrals_whose_search_was_refined_in_PBE0-D3(BJ)_in_dft": ["Ta(OH)3", "Ta(OH)2", "OH"]}, "checks_against_measurements": ["On 24 measured vertical ionisation energies of transition metals' compounds (d⁰ and d¹⁰ halides and oxides, metallocenes and two carbonyls), ωB97M-V is off by a mean of 0.22 eV (2.3%), which passes the limit of 5% that was set beforehand, as do its trends. It had no case like this one, so this counts as unchecked.", "On 23 measured adiabatic ionisation energies of transition metals' compounds (small oxides, carbonyls, Cp compounds and three monofluorides), ωB97M-V is off by a mean of 0.22 eV (2.9%), which passes the limit of 5% that was set beforehand, as do its trends. It had no case like this one, so this counts as unchecked.", "On 36 measured adiabatic electron affinities of transition metals' compounds (mostly oxides and carbonyls, with only two halides), ωB97M-V is off by a mean of 0.20 eV (9.8%), which passes the limit of 12% that was set beforehand, as do its trends. It had no case like this one, so this counts as unchecked.", "On 14 measured vertical detachment energies (two thirds of them of metal halides' closed-shell anions), ωB97M-V is off by a mean of 0.13 eV (2.7%), but that is too few to judge. It gave no value for 1 more. Its mean signed error is -2.0%, and its largest is 0.22 eV. Its differences between related molecules are 17% off, and 5 of the 5 that are clearly not zero have the right sign. The other methods' mean errors are PBE0-D3(BJ) 11.1% on 14, r²SCAN-D4 15.0% on 14, B2GP-PLYP-D3(BJ) 5.4% on 14, CCSD(T) 1.2% on 14.", "On 16 measured thresholds of dissociative ionisation (of halomethanes, three hydrides and three carbonyls), ωB97M-V is off by a mean of 0.25 eV (2.1%), which passes the limit of 3% that was set beforehand, as do its trends. It had no case like this one, so this counts as unchecked.", "Vertical affinities and the other thresholds have no check of their own."], "check_of_the_search": "120 of these molecules, of up to 25 atoms, were drawn at random and calculated again from other starts, with twice the search. Of 63 main-group ones, 59 kept their ionisation energies and adiabatic affinity within 0.05 eV (about 0.5% of an ionisation energy), and in 1 a value changed by over 0.2 eV or only one search found the ion. Of 57 with a transition metal, 54 kept their ionisation energies and adiabatic affinity within 0.05 eV (about 0.5% of an ionisation energy), and in none a value changed by over 0.2 eV or only one search found the ion.", "check_in_a_second_code": "Psi4 1.11 repeated ωB97M-V's single points for 56 small molecules drawn at random, from its own first guess and with no search for the electronic state. Of 99 adiabatic ionisation energies and affinities, 88 agree within 0.02 eV (about 0.2% of an ionisation energy, or 1% of an affinity), and 9 differ by over 0.1 eV. In 8 of those Psi4's total energies are the higher, as they would be if it stopped in a higher state. The median difference is 0.3 meV. ", "doubts": ["Some of these results are doubtful; see the notes after them."], "ionisation": {"vertical_ionisation_energy": {"eV": {"ωB97M-V": 6.46, "PBE0-D3(BJ)": 6.29, "r²SCAN-D4": 6.17, "B2GP-PLYP-D3(BJ)": 6.36, "CCSD(T)": 6.44}, "agreement": "They agree on its sign, and span 0.29 eV (4% of ωB97M-V's).", "of_which_eV": {"spin–orbit": 0.03}}, "adiabatic_ionisation_energy": {"eV": {"ωB97M-V": 6.34, "PBE0-D3(BJ)": 6.17, "r²SCAN-D4": 6.07, "B2GP-PLYP-D3(BJ)": 6.25, "CCSD(T)": 6.36}, "agreement": "They agree on its sign, and span 0.29 eV (5% of ωB97M-V's).", "of_which_eV": {"zero-point": 0.05, "spin–orbit": 0.02}}, "the_ion's_relaxation_from_the_neutral's_structure_in_ωB97M-V_eV": -0.15, "the_orbital_that_is_emptied_in_ωB97M-V": {"percent_on": {"Ta 5d": 58, "Ta 6s": 40}, "rms_radius_Å": 1.6, "without_that_electron_it_is_a": "doublet"}}, "attachment": {"adiabatic_electron_affinity": {"eV": {"ωB97M-V": -0.11, "PBE0-D3(BJ)": 0.03, "r²SCAN-D4": 0.07, "B2GP-PLYP-D3(BJ)": -0.1, "CCSD(T)": 0.02}, "agreement": "They disagree on its sign, and span 0.18 eV (164% of ωB97M-V's).", "of_which_eV": {"zero-point": 0.03, "spin–orbit": -0.03}}, "anion's_vertical_detachment_energy": {"eV": {"ωB97M-V": 0.64, "PBE0-D3(BJ)": 0.74, "r²SCAN-D4": 0.66, "B2GP-PLYP-D3(BJ)": 0.64, "CCSD(T)": 0.72}, "agreement": "They agree on its sign, and span 0.10 eV (16% of ωB97M-V's).", "of_which_eV": {"spin–orbit": -0.03}}, "the_extra_electron's_orbital_in_the_relaxed_anion_in_ωB97M-V": {"percent_on": {"Ta 5d": 89, "O 2p": 4, "beyond the free atoms' filled and partly filled shells": 4}, "rms_radius_Å": 1.4, "without_that_electron_it_is_a": "singlet"}, "notes": ["At the neutral's structure, Ta(OH)3⁻ isn't bound in these calculations, so no vertical affinity is given.", "In ωB97M-V the anion lies above the neutral and a free electron, so it's at best metastable."]}, "breaking": {"a_threshold_is": "The least energy that an electron has to bring, for two parts at rest in their lowest forms. An ion can appear later than that, since no barrier or rate of breaking is calculated, and attachment happens only at the molecule's resonances, which aren't calculated either. A negative threshold means that the step gives out energy. To break a bond into neutrals or an ion pair, an electron usually has to excite the molecule first, which can take several eV more than the energy given. Only the breaks that are listed were calculated, and another, such as one within a ligand or the loss of H2 or HX, may need less.", "breaks": [{"parts": [{"species": "Ta(OH)2", "name": "dihydroxotantalum", "spins": {"Ta(OH)2": "doublet", "Ta(OH)2⁺": "triplet", "Ta(OH)2⁻": "triplet"}, "in_ωB97M-V_eV": {"adiabatic ionisation energy": 7.09, "adiabatic electron affinity": 0.37}}, {"species": "OH", "name": "hydroxyl radical", "spins": {"OH": "doublet", "OH⁺": "triplet", "OH⁻": "singlet"}, "in_ωB97M-V_eV": {"adiabatic ionisation energy": 12.98, "adiabatic electron affinity": 1.7}}], "thresholds": [{"bond dissociation energy at 0 K": "Ta(OH)3 → Ta(OH)2 + OH", "eV": {"ωB97M-V": 5.22, "PBE0-D3(BJ)": 5.17, "r²SCAN-D4": 5.14, "B2GP-PLYP-D3(BJ)": 5.34, "CCSD(T)": 5.27}, "agreement": "They agree on its sign, and span 0.20 eV (4% of ωB97M-V's).", "of_which_eV": {"zero-point": -0.07, "spin–orbit": -0.15}}, {"dissociative ionisation": "e⁻ + Ta(OH)3 → Ta(OH)2⁺ + OH + 2 e⁻", "eV": {"ωB97M-V": 12.31, "PBE0-D3(BJ)": 12.03, "r²SCAN-D4": 12.02, "B2GP-PLYP-D3(BJ)": 12.27, "CCSD(T)": 12.35}, "agreement": "They agree on its sign, and span 0.33 eV (3% of ωB97M-V's).", "of_which_eV": {"zero-point": -0.07, "spin–orbit": -0.09}, "dissociation_energy_of_Ta(OH)3⁺_into_these_in_ωB97M-V_eV": 5.97}, {"dissociative ionisation": "e⁻ + Ta(OH)3 → Ta(OH)2 + OH⁺ + 2 e⁻", "eV": {"ωB97M-V": 18.2, "PBE0-D3(BJ)": 18.12, "r²SCAN-D4": 18.13, "B2GP-PLYP-D3(BJ)": 18.27, "CCSD(T)": 18.2}, "agreement": "They agree on its sign, and span 0.15 eV (1% of ωB97M-V's).", "of_which_eV": {"zero-point": -0.11, "spin–orbit": -0.15}, "dissociation_energy_of_Ta(OH)3⁺_into_these_in_ωB97M-V_eV": 11.86}, {"dissociative attachment": "e⁻ + Ta(OH)3 → Ta(OH)2⁻ + OH", "eV": {"ωB97M-V": 4.86, "PBE0-D3(BJ)": 4.73, "r²SCAN-D4": 4.86, "B2GP-PLYP-D3(BJ)": 4.96, "CCSD(T)": 4.79}, "agreement": "They agree on its sign, and span 0.23 eV (5% of ωB97M-V's).", "of_which_eV": {"zero-point": -0.15, "spin–orbit": 0.06}, "dissociation_energy_of_Ta(OH)3⁻_into_these_in_ωB97M-V_eV": 4.75}, {"dissociative attachment": "e⁻ + Ta(OH)3 → Ta(OH)2 + OH⁻", "eV": {"ωB97M-V": 3.52, "PBE0-D3(BJ)": 3.59, "r²SCAN-D4": 3.53, "B2GP-PLYP-D3(BJ)": 3.6, "CCSD(T)": 3.49}, "agreement": "They agree on its sign, and span 0.11 eV (3% of ωB97M-V's).", "of_which_eV": {"zero-point": -0.07, "spin–orbit": -0.15}, "dissociation_energy_of_Ta(OH)3⁻_into_these_in_ωB97M-V_eV": 3.41}, {"ion pair": "e⁻ + Ta(OH)3 → Ta(OH)2⁺ + OH⁻ + e⁻", "eV": {"ωB97M-V": 10.61, "PBE0-D3(BJ)": 10.45, "r²SCAN-D4": 10.4, "B2GP-PLYP-D3(BJ)": 10.54, "CCSD(T)": 10.57}, "agreement": "They agree on its sign, and span 0.21 eV (2% of ωB97M-V's).", "of_which_eV": {"zero-point": -0.06, "spin–orbit": -0.09}}]}], "notes": ["In ωB97M-V the lowest dissociative ionisation here is e⁻ + Ta(OH)3 → Ta(OH)2⁺ + OH + 2 e⁻, at 12.31 eV. It's the lowest in the other methods too.", "In ωB97M-V the lowest dissociative attachment here is e⁻ + Ta(OH)3 → Ta(OH)2 + OH⁻, at 3.52 eV. It's the lowest in the other methods too."]}, "structures": [{"species": "Ta(OH)3", "spin": "singlet", "in_ωB97X-D3(BJ)": {"parts": [{"part": "Ta", "count": 1, "Hirshfeld_charge_e": 0.42}, {"part": "OH", "count": 3, "distances_Å": {"Ta–O": 1.865}, "Hirshfeld_charge_e": -0.14}], "angles_degrees": {"O–Ta–O": [120]}, "zero_point_energy_eV": 1.012, "harmonic_wavenumbers_cm⁻¹": "134 157 160 182 256 269 271 279 307 744 744 762 4018 4019 4024", "atoms_Å": "Ta 0.000 0.000 0.000; O -0.172 -1.132 1.472; H -0.480 -1.439 2.319; O 1.106 -0.481 -1.422; H 1.726 -1.004 -1.923; O -0.938 1.611 -0.049; H -1.246 2.446 -0.388"}}, {"species": "Ta(OH)3⁺", "spin": "doublet", "⟨S²⟩_in_ωB97M-V": 0.75, "starts_relaxed": {"by the learned potential": 28, "by DFT": 6}, "in_ωB97X-D3(BJ)": {"parts": [{"part": "Ta", "count": 1, "Hirshfeld_charge_e": 1.06, "Hirshfeld_spin": 0.98}, {"part": "OH", "count": 3, "distances_Å": {"Ta–O": 1.828}, "Hirshfeld_charge_e": -0.02, "Hirshfeld_spin": 0.01}], "angles_degrees": {"O–Ta–O": [120]}, "zero_point_energy_eV": 1.064, "harmonic_wavenumbers_cm⁻¹": "74 174 175 239 377 379 501 503 529 828 828 848 3898 3898 3913", "atoms_Å": "Ta 0.000 0.000 0.000; O -0.453 -0.703 1.625; H -0.698 -1.065 2.481; O 1.193 -0.875 -1.073; H 1.820 -1.342 -1.631; O -0.741 1.576 -0.554; H -1.128 2.404 -0.852"}}, {"species": "Ta(OH)3⁻", "spin": "doublet", "⟨S²⟩_in_ωB97M-V": 0.77, "spins_relaxed": ["doublet", "quartet"], "starts_relaxed": {"by the learned potential": 56, "by DFT": 13}, "in_ωB97X-D3(BJ)": {"parts": [{"part": "Ta", "count": 1, "Hirshfeld_charge_e": -0.01, "Hirshfeld_spin": 0.93}, {"part": "OH", "count": 2, "distances_Å": {"Ta–O": 1.957}, "Hirshfeld_charge_e": -0.32, "Hirshfeld_spin": 0.01}, {"part": "OH", "count": 1, "distances_Å": {"Ta–O": 1.985}, "Hirshfeld_charge_e": -0.35, "Hirshfeld_spin": 0.06}], "angles_degrees": {"O–Ta–O": [112, 133]}, "zero_point_energy_eV": 0.985, "harmonic_wavenumbers_cm⁻¹": "65 104 143 229 237 422 469 500 583 616 654 672 3711 3726 3760", "atoms_Å": "Ta 0.000 0.000 0.000; O -0.604 -0.983 1.581; H -0.160 -0.607 2.359; O 0.996 -0.519 -1.601; H 1.831 -0.022 -1.607; O -0.997 1.699 -0.246; H -0.502 2.450 0.107"}}], "notes_on_the_results": {"doubts": ["In the reference determinant of B2GP-PLYP-D3(BJ), Ta(OH)3⁻ is a mixture of spins (⟨S²⟩ is 0.93, against 0.75 for a pure doublet), which makes B2GP-PLYP-D3(BJ) less sure.", "The methods disagree on the spin of Ta(OH)2: the quartet is lower in PBE0-D3(BJ), by up to 0.06 eV. The relaxed Ta(OH)2 is taken as the doublet in every method.", "In the reference determinant of B2GP-PLYP-D3(BJ), Ta(OH)2 is a mixture of spins (⟨S²⟩ is 1.27, against 0.75 for a pure doublet), which makes B2GP-PLYP-D3(BJ) less sure.", "The singlet of Ta(OH)2⁺ lies too close to its triplet to be sure of its spin.", "In the reference determinant of B2GP-PLYP-D3(BJ), Ta(OH)2⁻ is a mixture of spins (⟨S²⟩ is 2.22, against 2.00 for a pure triplet), which makes B2GP-PLYP-D3(BJ) less sure."]}, "run_times": ["ωB97X-D3(BJ) relaxations of a neutral species, with its vibrations, and its single points in four functionals and with spin–orbit coupling, and its ions at that structure, its Hartree–Fock orbitals and its dipole in small fields, in PySCF, 3 runs (2 to 7 atoms): 21 to 592 s each on 4 vCPUs (AMD EPYC).", "CCSD(T) in a quadruple-zeta basis, in PySCF, 5 runs (7 atoms): 99 to 530 s each on 16 vCPUs (AMD EPYC, Intel Xeon).", "search over the ions' shapes, conformers and spins, with the learned potential OrbMol-v2, 2 runs (5 to 7 atoms): 32 to 35 s each on 4 vCPUs (Intel Xeon).", "ωB97X-D3(BJ) relaxations of a cation, with its vibrations, and its single points in four functionals and with spin–orbit coupling, in PySCF, 3 runs (2 to 7 atoms): 16 to 453 s each on 4 vCPUs (AMD EPYC).", "ωB97X-D3(BJ) relaxations of an anion, with its vibrations, and its single points in four functionals and with spin–orbit coupling, in PySCF, 3 runs (2 to 7 atoms): 16 to 1,661 s each on 4 vCPUs (AMD EPYC, Intel Xeon).", "CCSD(T) in a quadruple-zeta basis, in PySCF, 6 runs (5 atoms): 129 to 354 s each on 8 vCPUs (AMD EPYC).", "CCSD(T) in a quadruple-zeta basis, in PySCF, 3 runs (2 atoms): 8 s each on 4 vCPUs (AMD EPYC)."]}